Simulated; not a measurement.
{"formula": "U3Cu4Ge4", "space_group": "Immm", "property": "electric field gradients and quadrupole couplings", "method": {"name": "r²SCAN", "program": "dft", "known_error": "In our tests on 74 crystals, none a known magnet or with a U, 83 quadrupole couplings lay typically 10% from the measured ones, but small ones can be far off, and in four salts with nearly degenerate d orbitals Fe's Mössbauer splittings were mostly 1.6 to 3 times too large."}, "notes": ["The gradients are for atoms at rest. Vzz is the tensor's principal value of largest size. A coupling is the size of eQVzz/h, for the isotope's tabulated quadrupole moment Q (Stone, IAEA, INDC(NDS)-0833, 2021). A site's number counts its element's sites in the structure's order.", "Spin–orbit coupling is left out, which can move the gradients at and beside U. In our tests it moved some heavy elements' by next to nothing, and Bi's in Bi₂Se₃ by over half.", "The gradients are those of the magnetic state, whose order, uneven filling of the orbitals or slight distortion can give a site a gradient or an asymmetry that the structure's symmetry forbids. Where it makes a site's atoms differ, the largest is given. An NQR line leaves out the hyperfine field of that order, which would split it.", "The remaining notes are on the crystal's structure and ground state.", "A partly filled 5f shell has several states in r²SCAN, and a calculation can end in one that is up to 0.1 eV per atom above the lowest, with another gap and another ranking of the magnetic orders. In our tests, r²SCAN's volumes for metals with moments on uranium ran from 4% too small to 7% too large.", "DFT can miss strong correlation in the 5f bands of uranium, so the real states at the Fermi level may be quite different.", "r²SCAN can give a metal moments that are too large, or that the real one lacks, and can choose the wrong order."], "caution": "Some of these results are doubtful; see the notes after them.", "values": {"sites": {"U1": {"Vzz_1e21_V_per_m2": null}, "U2": {"Vzz_1e21_V_per_m2": null}, "Cu": {"Vzz_1e21_V_per_m2": -2.19, "asymmetry": 0.51, "Vzz_axis": "along b (towards a neighbouring Cu)", "isotope": "63Cu", "quadrupole_coupling_size_MHz": 11.7, "highest_NQR_line_MHz": 6.08}, "Ge1": {"Vzz_1e21_V_per_m2": -9.66, "asymmetry": 0.77, "isotope": "73Ge", "quadrupole_coupling_size_MHz": 45.8, "highest_NQR_line_MHz": 7.26}, "Ge2": {"Vzz_1e21_V_per_m2": -7.25, "asymmetry": 0.77, "isotope": "73Ge", "quadrupole_coupling_size_MHz": 34.3, "highest_NQR_line_MHz": 5.44}}}, "structure": {"cell": {"a": 4.366, "b": 6.525, "c": 13.967}, "sites": [["U", "2a", 0, 0, 0], ["U", "4j", 0.5, 0, 0.3708], ["Cu", "8l", 0, 0.3113, 0.3313], ["Ge", "4h", 0, 0.1935, 0.5], ["Ge", "4i", 0, 0, 0.2149]], "relaxed_in": "r²SCAN", "starting_structure": "a calculated one from the Materials Project"}, "ground_state": {"method": "r²SCAN", "program": "dft", "energy_above_hull_meV_per_atom": 0, "magnetic_order": "antiferromagnetic"}, "notes_on_the_results": {"notes": ["In 10²¹ V/m², Vzz comes out as −11.2 (asymmetry 0.99) at U1 and +14.1 (asymmetry 0.34) at U2. That isn't given as a value, since the f shell may be partly filled, and this calculation can't be relied on for which of its orbitals are filled.", "By Löwdin's projections, Cu's d orbitals hold 9.69 electrons, and dxy + dx²−y² − (dxz + dyz)/2 − dz² is −0.02, with z along the axis of Vzz. These counts move charge from anions to cations, so they compare only between sites with like neighbours, and to about 0.03 electron. A positive imbalance makes Vzz more positive, but uneven p orbitals, which aren't counted, often outweigh it.", "At Ge1 and Ge2, a coarser mesh of k-points may change the gradient by up to a quarter, or by 0.04 × 10²¹ V/m² where it is small.", "Where the asymmetry is near 1, Vzz's sign and axis say little.", "The remaining notes are on the crystal's structure and ground state.", "The ground state's moments on uranium are the spins alone, without the orbital moments that spin–orbit coupling brings. The real moments on uranium, and their order, may be quite different, and in many such metals they vanish.", "In its magnetic order, a distortion strains the crystal by up to 0.3%, which is averaged out in the structure that is given."]}, "run_times": {"this_property": ["r²SCAN single point with electric field gradients, 2 runs (22 atoms, spin-polarised): 4.0 min (240 k-points) and 8.2 min (540 k-points) on 16 vCPUs (AMD EPYC).", "r²SCAN single point (22 atoms, 240 k-points, spin-polarised): 3.7 min on 16 vCPUs (AMD EPYC).", "Together these used 4.2 vCPU-hours."]}}